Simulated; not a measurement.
{"formula": "K2PdH2F8", "space_group": "P2_1/c", "property": "electric field gradients and quadrupole couplings", "method": {"name": "r²SCAN", "program": "dft", "known_error": "In our tests on 74 crystals, 83 quadrupole couplings of various elements lay typically 10% from the measured ones, and within 25% four times in five, though small ones can be far off."}, "notes": ["The gradients are for atoms at rest. Vzz is the tensor's principal value of largest size. A coupling is the size of eQVzz/h, for the isotope's tabulated quadrupole moment Q (Stone, IAEA, INDC(NDS)-0833, 2021). A site's number counts its element's sites in the structure's order.", "Our tests had no ²H.", "The remaining notes are on the crystal's structure and ground state.", "In our tests on compounds of Rh, Ir, Pd, Pt or Au with oxygen or a halogen, the gap in r²SCAN was typically 30 to 50% narrower than HSE06's, which may itself be too wide."], "values": {"sites": {"K": {"Vzz_1e21_V_per_m2": -1.18, "asymmetry": 0.37, "Vzz_axis": "at 34° to its shortest bond (to F)", "isotope": "39K", "quadrupole_coupling_size_MHz": 1.72, "highest_NQR_line_MHz": 0.88}, "Pd": {"Vzz_1e21_V_per_m2": null}, "H": {"Vzz_1e21_V_per_m2": 3.19, "asymmetry": 0.02, "isotope": "2H", "quadrupole_coupling_size_MHz": 0.22, "highest_NQR_line_MHz": 0.166}, "F1": {"Vzz_1e21_V_per_m2": 18.7, "asymmetry": 0.28}, "F2": {"Vzz_1e21_V_per_m2": 22.2, "asymmetry": 0.05}, "F3": {"Vzz_1e21_V_per_m2": 22.5, "asymmetry": 0.07}, "F4": {"Vzz_1e21_V_per_m2": 20.6, "asymmetry": 0.03}}}, "structure": {"cell": {"a": 5.349, "b": 7.942, "c": 8.519, "beta": 92.38}, "sites": [["K", "4e", 0.427, 0.1877, 0.7165], ["Pd", "2a", 0, 0, 0], ["H", "4e", 0.1439, 0.6609, 0.0495], ["F", "4e", 0.0922, 0.2318, 0.9665], ["F", "4e", 0.1727, 0.0035, 0.2014], ["F", "4e", 0.2969, 0.5713, 0.4026], ["F", "4e", 0.3019, 0.6034, 0.0569]], "relaxed_in": "r²SCAN", "starting_structure": "a guess, made by putting other elements into another crystal's structure, and relaxing or resizing it with learned potentials"}, "ground_state": {"method": "r²SCAN", "program": "dft", "energy_above_hull_meV_per_atom": 0, "magnetic_order": "none"}, "notes_on_the_results": {"notes": ["In 10²¹ V/m², Vzz comes out as +6.3 (asymmetry 0.11) at Pd. That isn't given as a value, since it's what is left of large parts that cancel, on which our codes have disagreed."]}, "run_times": {"this_property": ["r²SCAN single point with electric field gradients (26 atoms, 112 k-points): 8 s on 16 vCPUs (AMD EPYC)."]}}